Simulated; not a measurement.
{"formula": "Ti2Co2Rh2ZnAl", "space_group": "P-4m2", "property": "magnetic moments under pressure", "method": {"name": "r²SCAN, from cells of slightly less and more volume with the shape and atoms relaxed, at 0 K", "program": "dft", "known_error": "In our tests of r²SCAN on three strongly magnetic metals, the net moment's fall with pressure was within 12% of the measured one in two of them, but three times too small in YFe₂, and in 29 crystals whose d ln m/d ln V was 1 or more, another meta-GGA found no magnetic order in half, and typically differed by a factor of two in the rest."}, "notes": ["The remaining notes are on the crystal's structure and ground state.", "r²SCAN puts the magnetic metals Cr, Fe and Co too low in energy beside many of their compounds, so one that has been made can seem unstable, most of all where that element is among its competing phases.", "r²SCAN can give a metal moments that are too large, or that the real one lacks, and can choose the wrong order."], "values": {"log_moment_slope_with_log_volume": 2.2, "hydrostatic_bulk_modulus_GPa": 186}, "structure": {"cell": {"a": 4.207, "c": 5.959}, "sites": [["Ti", "1a", 0, 0, 0], ["Ti", "1c", 0.5, 0.5, 0.5], ["Co", "2g", 0, 0.5, 0.2508], ["Rh", "2g", 0, 0.5, 0.7456], ["Zn", "1b", 0.5, 0.5, 0], ["Al", "1d", 0, 0, 0.5]], "relaxed_in": "r²SCAN", "starting_structure": "a calculated one from the Open Quantum Materials Database"}, "ground_state": {"method": "r²SCAN", "program": "dft", "energy_above_hull_meV_per_atom": 33, "magnetic_order": "antiferromagnetic"}, "notes_on_the_results": {"notes": ["With 2% less and more volume (steps of 0.02 in ln V), and the shape and atoms relaxed, in the same magnetic order, the pressure changes by +3.88 and −3.54 GPa, which is a bulk modulus of 186 GPa. Each 1% of volume changes a by 0.33% and c by 0.33%.", "The integral of the spin density's size, which is 0.42 μB per atom, changes by −4.46% when squeezed and by +4.34% when stretched, so d ln m/d ln V is 2.20."]}, "run_times": {"this_property": ["r²SCAN relaxation in a fixed cell, 6 runs (16 atoms, 432 k-points, spin-polarised): from 49 s (1 step) to 80 s (3 steps) on 16 vCPUs, summing to 6.7 min."]}}